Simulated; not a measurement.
{"material": "YAs on Cd₂SeTe(001)", "family": "semiconductors under one contact", "design": {"semiconductor": "Cd2SeTe", "face": "(001)", "contact": "YAs"}, "name": "YAs on Cd₂SeTe(001)", "semiconductor": "Cd2SeTe", "semiconductor_face": "(001)", "contact": "YAs", "contact_structure": "rock salt", "contact_space_group": "Fm-3m", "spin": "none, so any magnetic order is left out", "terminating_element": null, "segregated_element": null, "method": "Periodic cells of alternating semiconductor and contact, each with two interfaces and its own orientation of the contact, which takes the strain. The learned potential PET-MAD chose each cell's endings and arrangement. Our DFT code then relaxed all but the semiconductor's middle in r²SCAN (PAW, 480 eV). A barrier joins r²SCAN's Fermi level to the bulk's HSE06 band edges through the electrostatic potential in that middle, with spin–orbit coupling in the valence edge. It and the interface energy are means of the cell's two interfaces. The interface energy is against the bulk semiconductor and the strained contact, whose strain energy is the learned potential's, at the chemical potentials given, which are in the middle of any range that is left free, and against the pure element for any added atoms. That with no reservoir has each cell at the potentials that favour it least, of those that the two crystals allow with the difference between the two mixed elements held as given. A relaxation has settled once its forces are under 0.12 eV/Å and the next step promises under 0.03 eV, or once they are under 0.35 eV/Å and two steps have gained under 0.03 eV.", "check_against_measurements": {"summary": "The calculated electron barriers were compared with 84 published values, for cleanly laid metals and a few silicides on 16 semiconductors, and their difference between two semiconductors under one contact was 0.42 eV off (root mean square), or 0.38 eV without two partly finished cases. Diamond, SiC, GaN and ZnO were then set aside, as their barriers had been 0.6 to 1.2 eV off in separate checks of changing the contact, and on the other eleven it was 0.30 eV off, against 0.58 eV for predicting none, with barriers that were 0.16 eV too low on average, and nearly 0.4 eV on ZnS, ZnTe and CdTe. The difference between two contacts on one III–V crystal was worse than predicting none, and so was that between two nitrides or other such compounds on Si or Ge. On Ge, counting a later comparison, six of the seven contacts that were calculated under 0.35 eV measure 0.49 to 0.60. The ordered alloys, InAs, GaSb, AlSb, AlP, BP, BAs, BeTe, CdSe, the polar faces of CdS, compound contacts on any of these but Si and Ge, hole barriers, interface energies and the effect of changing the face are unchecked.", "properties": {"electron barrier": {"bar": "missed, with an error in a change of 0.42 eV, against a bar of 0.40 and 1.50 for predicting no change, once two partly finished cases are counted", "least_change_taken_as_resolved": "0.45 eV"}}, "failed": {"a barrier's change between two contacts on one III–V crystal": "an error in a change of 0.22 eV, against a bar of 0.40 and 0.17 for predicting no change", "a barrier's change between two nitrides or other such compounds on Si or Ge": "an error in a change of 0.36 eV, against a bar of 0.40 and 0.26 for predicting no change"}}, "notes": ["arsenic's chemical potential is against its layers as r²SCAN relaxed them, which lie much further apart than in grey arsenic", "every interface is clean and at 0 K; the search lets the outer 3 to 4 Å of each crystal mix, which for a reactive metal can take up most or all of the contact, as that may be only 11 Å thick", "the search is short and can miss the lowest arrangement, and the barriers have no image lowering or band bending", "the k-mesh is shifted to leave out the zone's centre, so states at a band's very edge aren't sampled; a negative barrier means that the Fermi level lies in the band, and its size is rough", "VASP supplied the band edges' small steps from the k-mesh to the true extrema, and the spin–orbit shift", "the two mixed elements' chemical potentials differ as the energies of formation of CdSe and CdTe do, or as nearly as the contact allows", "Cd₂SeTe is an ordered crystal, which stands for the alloy with equal parts", "a parent compound's calculated gap is 0.2 to 0.4 eV too narrow, so this crystal's is probably narrower than the real alloy's"], "caution": "Some of these results are doubtful; see the notes after them.", "electron_barrier_eV": -0.2, "hole_barrier_eV": 1.29, "hse06_band_gap_eV": 1.1, "interface_energy_J_per_m2": null, "interface_energy_with_no_reservoir_J_per_m2": null, "values_are": "means over the cells", "cells_without_a_result": 0, "barrier_standard_error_eV": 0.19, "barrier_standard_error_is": "from the difference between a cell's two interfaces", "chemical_potentials_against_the_elements_eV": {"Cd": -0.55, "Se": -0.95, "Te": -0.55, "Y": -1.83, "As": -1.83}, "cells": [{"contact_face": "(100)", "contact_strains_percent": [-2.3, -2.3], "area_angstrom2": 81.0, "formula": "As21Cd32Se22Te16Y27", "electron_barrier_eV": -0.12, "hole_barrier_eV": 1.21, "interface_energy_J_per_m2": null, "rough_electron_barriers_at_the_semiconductors_upper_and_lower_faces_from_the_field_in_its_middle_eV": [-0.33, 0.09], "k_mesh": [4, 4, 1], "largest_force_eV_per_angstrom": 0.109, "relaxation_settled": true, "thickest_mixed_layer_angstrom": 3.4, "contact_atoms": 48, "contact_atoms_over_3.6_angstrom_from_the_semiconductors": 31, "structure_from_the_learned_potential": {"lattice_angstrom": [[9.0, 0.0, 0.0], [0.0, 9.002, 0.0], [1.372, -1.428, 43.474]], "species": ["Y", "Y", "As", "As", "As", "Y", "Y", "As", "As", "Y", "Y", "Y", "Se", "Y", "Se", "As", "As", "Y", "Y", "As", "Cd", "Se", "Se", "Se", "Y", "Cd", "Cd", "Cd", "Te", "Te", "Te", "Te", "Cd", "Cd", "Cd", "Cd", "Se", "Se", "Se", "Se", "Cd", "Cd", "Cd", "Cd", "Te", "Te", "Te", "Te", "Cd", "Cd", "Cd", "Cd", "Se", "Se", "Se", "Se", "Cd", "Cd", "Cd", "Cd", "Te", "Te", "Te", "Te", "Cd", "Cd", "Cd", "Cd", "Se", "Se", "Se", "Se", "Cd", "Cd", "Cd", "Cd", "Te", "Te", "Te", "Te", "Cd", "Cd", "Cd", "Cd", "Se", "Y", "Se", "Se", "Y", "Y", "Se", "As", "Y", "As", "As", "Y", "Se", "Y", "As", "As", "Y", "As", "Y", "Y", "As", "Y", "As", "Y", "Y", "Y", "Y", "Y", "Y", "As", "As", "As", "As", "As"], "cartesian_positions_angstrom": [[7.785, 9.348, -20.019], [0.6, 5.77, -19.983], [6.884, 6.652, -19.981], [8.685, 3.054, -19.967], [3.27, 4.848, -19.925], [5.955, 3.942, -19.984], [4.164, 7.556, -19.95], [5.093, 1.25, -19.946], [1.473, 8.453, -19.907], [2.404, 2.138, -19.922], [8.705, 3.039, -17.184], [6.823, 6.655, -17.18], [7.804, 9.342, -17.077], [3.286, 4.861, -16.954], [0.531, 5.759, -17.012], [4.21, 7.533, -17.012], [6.025, 3.965, -17.024], [5.066, 1.241, -16.962], [1.56, 8.473, -16.867], [2.37, 2.163, -16.913], [5.634, 4.11, -14.319], [1.298, 8.64, -14.126], [2.911, 4.622, -14.154], [5.352, 1.242, -14.191], [2.718, 1.907, -13.509], [6.768, 5.698, -12.373], [2.322, 6.732, -12.608], [6.674, 2.549, -12.092], [0.255, 2.202, -11.192], [4.58, 6.911, -10.964], [9.006, 6.598, -10.966], [4.215, 2.365, -10.784], [-0.006, -0.007, -9.409], [9.047, 4.339, -9.29], [4.445, 4.698, -9.214], [4.507, 0.082, -9.158], [6.806, 9.014, -7.823], [6.758, 4.488, -7.84], [2.195, -0.008, -7.807], [2.223, 4.508, -7.752], [6.75, 6.751, -6.324], [6.75, 2.25, -6.324], [2.25, 6.751, -6.324], [2.25, 2.25, -6.324], [0.0, 6.751, -4.631], [0.0, 2.25, -4.631], [4.5, 6.751, -4.631], [4.5, 2.25, -4.631], [0.0, 0.0, -2.94], [0.0, 4.501, -2.94], [4.5, 0.0, -2.94], [4.5, 4.501, -2.94], [6.75, 9.002, -1.47], [6.75, 4.501, -1.47], [2.25, 0.0, -1.47], [2.25, 4.501, -1.47], [6.75, 6.751, 0.0], [6.75, 2.25, 0.0], [2.25, 6.751, 0.0], [2.25, 2.25, 0.0], [0.0, 6.751, 1.693], [0.0, 2.25, 1.693], [4.5, 6.751, 1.693], [4.5, 2.25, 1.693], [0.0, 0.0, 3.384], [0.0, 4.501, 3.384], [4.5, 0.0, 3.384], [4.5, 4.501, 3.384], [6.75, 9.002, 4.854], [6.75, 4.501, 4.854], [2.25, 0.0, 4.854], [2.25, 4.501, 4.854], [6.75, 6.751, 6.324], [6.75, 2.25, 6.324], [2.25, 6.751, 6.324], [2.25, 2.25, 6.324], [0.015, 6.728, 8.032], [0.007, 2.444, 8.07], [4.478, 6.711, 8.107], [4.493, 2.337, 8.02], [8.502, 9.07, 9.317], [5.092, 0.058, 9.435], [8.022, 4.722, 9.7], [5.316, 4.53, 9.758], [6.879, 8.915, 11.411], [6.952, 2.708, 11.846], [4.316, 3.342, 11.954], [0.16, 4.322, 12.077], [8.232, 5.192, 14.611], [6.382, 8.795, 14.676], [0.178, 7.932, 14.657], [3.709, 0.719, 14.71], [4.625, 3.442, 14.707], [7.321, 2.479, 14.71], [5.558, 6.131, 14.693], [1.077, 1.67, 14.791], [1.972, 4.375, 14.919], [2.922, 7.065, 14.907], [6.458, 8.825, 17.609], [8.262, 5.221, 17.606], [5.57, 6.118, 17.654], [1.041, 1.622, 17.629], [7.333, 2.525, 17.654], [3.762, 0.739, 17.67], [4.65, 3.43, 17.677], [0.137, 7.915, 17.679], [2.848, 7.032, 17.703], [1.957, 4.328, 17.763], [8.242, 5.22, 20.558], [4.659, 3.423, 20.602], [1.056, 1.621, 20.574], [6.446, 8.823, 20.575], [2.865, 7.032, 20.623], [3.752, 0.726, 20.607], [0.152, 7.926, 20.569], [5.555, 6.127, 20.59], [1.95, 4.323, 20.625], [7.357, 2.523, 20.582]]}, "structure_relaxed_in_r2scan": {"lattice_angstrom": [[9.0, 0.0, 0.0], [0.0, 9.002, 0.0], [1.371, -1.441, 43.482]], "species": ["Y", "Y", "As", "As", "As", "Y", "Y", "As", "As", "Y", "Y", "Y", "Se", "Y", "Se", "As", "As", "Y", "Y", "As", "Cd", "Se", "Se", "Se", "Y", "Cd", "Cd", "Cd", "Te", "Te", "Te", "Te", "Cd", "Cd", "Cd", "Cd", "Se", "Se", "Se", "Se", "Cd", "Cd", "Cd", "Cd", "Te", "Te", "Te", "Te", "Cd", "Cd", "Cd", "Cd", "Se", "Se", "Se", "Se", "Cd", "Cd", "Cd", "Cd", "Te", "Te", "Te", "Te", "Cd", "Cd", "Cd", "Cd", "Se", "Se", "Se", "Se", "Cd", "Cd", "Cd", "Cd", "Te", "Te", "Te", "Te", "Cd", "Cd", "Cd", "Cd", "Se", "Y", "Se", "Se", "Y", "Y", "Se", "As", "Y", "As", "As", "Y", "Se", "Y", "As", "As", "Y", "As", "Y", "Y", "As", "Y", "As", "Y", "Y", "Y", "Y", "Y", "Y", "As", "As", "As", "As", "As"], "cartesian_positions_angstrom": [[7.794, 9.353, -20.024], [0.606, 5.77, -19.991], [6.892, 6.655, -19.971], [8.693, 3.058, -19.951], [3.279, 4.85, -19.908], [5.966, 3.947, -20.002], [4.174, 7.558, -19.95], [5.097, 1.254, -19.929], [1.484, 8.457, -19.88], [2.408, 2.146, -19.931], [8.706, 3.048, -17.192], [6.845, 6.665, -17.196], [7.814, 9.35, -17.053], [3.3, 4.869, -16.967], [0.539, 5.755, -16.992], [4.228, 7.539, -16.972], [6.036, 3.973, -17.0], [5.089, 1.244, -16.998], [1.564, 8.467, -16.884], [2.378, 2.164, -16.856], [5.635, 4.07, -14.308], [1.301, 8.64, -14.107], [2.935, 4.658, -14.136], [5.382, 1.231, -14.178], [2.74, 1.918, -13.63], [6.806, 5.619, -12.37], [2.35, 6.763, -12.585], [6.661, 2.406, -12.055], [0.26, 2.223, -11.17], [4.618, 6.894, -10.939], [9.013, 6.622, -10.948], [4.174, 2.339, -10.788], [-0.012, 0.007, -9.397], [9.026, 4.366, -9.274], [4.43, 4.673, -9.216], [4.496, 0.072, -9.147], [6.802, 9.016, -7.807], [6.743, 4.486, -7.818], [2.187, -0.009, -7.79], [2.213, 4.507, -7.739], [6.75, 6.751, -6.324], [6.75, 2.25, -6.324], [2.25, 6.751, -6.324], [2.25, 2.25, -6.324], [0.0, 6.751, -4.631], [0.0, 2.25, -4.631], [4.5, 6.751, -4.631], [4.5, 2.25, -4.631], [0.0, 0.0, -2.94], [0.0, 4.501, -2.94], [4.5, 0.0, -2.94], [4.5, 4.501, -2.94], [6.75, 9.002, -1.47], [6.75, 4.501, -1.47], [2.25, 0.0, -1.47], [2.25, 4.501, -1.47], [6.75, 6.751, 0.0], [6.75, 2.25, 0.0], [2.25, 6.751, 0.0], [2.25, 2.25, 0.0], [0.0, 6.751, 1.693], [0.0, 2.25, 1.693], [4.5, 6.751, 1.693], [4.5, 2.25, 1.693], [0.0, 0.0, 3.384], [0.0, 4.501, 3.384], [4.5, 0.0, 3.384], [4.5, 4.501, 3.384], [6.75, 9.002, 4.854], [6.75, 4.501, 4.854], [2.25, 0.0, 4.854], [2.25, 4.501, 4.854], [6.75, 6.751, 6.324], [6.75, 2.25, 6.324], [2.25, 6.751, 6.324], [2.25, 2.25, 6.324], [0.02, 6.758, 8.029], [0.016, 2.507, 8.045], [4.462, 6.721, 8.108], [4.489, 2.363, 7.996], [8.547, 9.134, 9.303], [5.048, 0.09, 9.446], [7.985, 4.794, 9.737], [5.292, 4.546, 9.793], [6.888, 8.917, 11.346], [6.947, 2.699, 11.844], [4.286, 3.282, 11.945], [0.183, 4.305, 12.062], [8.243, 5.18, 14.618], [6.402, 8.776, 14.754], [0.191, 7.92, 14.651], [3.719, 0.686, 14.705], [4.632, 3.415, 14.722], [7.33, 2.459, 14.704], [5.559, 6.116, 14.664], [1.087, 1.647, 14.838], [1.982, 4.352, 14.92], [2.923, 7.036, 14.931], [6.468, 8.81, 17.629], [8.269, 5.211, 17.599], [5.578, 6.1, 17.675], [1.049, 1.611, 17.643], [7.341, 2.517, 17.679], [3.768, 0.723, 17.702], [4.659, 3.413, 17.677], [0.149, 7.904, 17.713], [2.858, 7.017, 17.71], [1.965, 4.315, 17.779], [8.253, 5.211, 20.569], [4.662, 3.412, 20.613], [1.061, 1.61, 20.591], [6.456, 8.811, 20.594], [2.868, 7.019, 20.638], [3.759, 0.711, 20.622], [0.16, 7.912, 20.585], [5.561, 6.114, 20.602], [1.956, 4.311, 20.636], [7.363, 2.511, 20.594]]}}, {"contact_face": "(311)", "contact_strains_percent": [3.0, -6.8], "area_angstrom2": 81.0, "formula": "As19Cd32Se22Te16Y24", "electron_barrier_eV": -0.28, "hole_barrier_eV": 1.38, "interface_energy_J_per_m2": null, "rough_electron_barriers_at_the_semiconductors_upper_and_lower_faces_from_the_field_in_its_middle_eV": [-0.61, 0.04], "k_mesh": [4, 4, 1], "largest_force_eV_per_angstrom": 0.106, "relaxation_settled": true, "thickest_mixed_layer_angstrom": 0.9, "contact_atoms": 43, "contact_atoms_over_3.6_angstrom_from_the_semiconductors": 26, "structure_from_the_learned_potential": {"lattice_angstrom": [[9.0, 0.0, 0.0], [0.0, 9.002, 0.0], [0.582, -1.001, 40.578]], "species": ["As", "As", "As", "Y", "Y", "Y", "As", "Se", "As", "Y", "Y", "Y", "Se", "Se", "Se", "Cd", "Cd", "Se", "Cd", "Cd", "Te", "Te", "Te", "Te", "Cd", "Cd", "Cd", "Cd", "Se", "Se", "Se", "Se", "Cd", "Cd", "Cd", "Cd", "Te", "Te", "Te", "Te", "Cd", "Cd", "Cd", "Cd", "Se", "Se", "Se", "Se", "Cd", "Cd", "Cd", "Cd", "Te", "Te", "Te", "Te", "Cd", "Cd", "Cd", "Cd", "Se", "Se", "Se", "Se", "Cd", "Cd", "Cd", "Cd", "Te", "Te", "Te", "Te", "Cd", "Cd", "Cd", "Cd", "Se", "Se", "Se", "Se", "Y", "Y", "Y", "Se", "As", "As", "Y", "Y", "Y", "As", "As", "As", "Y", "Y", "Y", "As", "As", "As", "Y", "Y", "Y", "As", "As", "As", "Y", "Y", "Y", "As", "As", "As", "Y", "Y", "Y"], "cartesian_positions_angstrom": [[6.459, 8.032, -18.06], [0.434, 5.067, -18.045], [3.473, 2.065, -18.019], [6.2, 1.747, -17.177], [3.154, 4.783, -17.15], [0.184, 7.799, -17.134], [-0.07, 1.545, -16.244], [5.884, 4.478, -16.265], [2.889, 7.473, -16.208], [5.602, 7.288, -15.533], [8.675, 4.262, -15.513], [2.75, 1.249, -15.324], [5.5, 0.873, -14.51], [8.163, 6.852, -14.499], [2.252, 4.019, -14.392], [8.241, 0.974, -13.664], [2.475, 6.597, -13.369], [1.724, 0.135, -13.028], [7.119, 6.6, -11.889], [2.118, 2.356, -11.534], [4.508, 6.762, -11.209], [8.43, 2.36, -11.021], [4.749, 2.381, -11.05], [0.549, 6.611, -10.757], [4.499, 0.14, -9.38], [8.987, 0.046, -9.327], [4.454, 4.517, -9.318], [8.918, 4.502, -9.067], [6.734, 8.98, -7.855], [6.653, 4.52, -7.758], [2.265, 0.024, -7.869], [2.261, 4.483, -7.784], [6.75, 6.751, -6.324], [6.75, 2.25, -6.324], [2.25, 6.751, -6.324], [2.25, 2.25, -6.324], [0.0, 6.751, -4.631], [0.0, 2.25, -4.631], [4.5, 6.751, -4.631], [4.5, 2.25, -4.631], [0.0, 0.0, -2.94], [0.0, 4.501, -2.94], [4.5, 0.0, -2.94], [4.5, 4.501, -2.94], [6.75, 9.002, -1.47], [6.75, 4.501, -1.47], [2.25, 0.0, -1.47], [2.25, 4.501, -1.47], [6.75, 6.751, 0.0], [6.75, 2.25, 0.0], [2.25, 6.751, 0.0], [2.25, 2.25, 0.0], [0.0, 6.751, 1.693], [0.0, 2.25, 1.693], [4.5, 6.751, 1.693], [4.5, 2.25, 1.693], [0.0, 0.0, 3.384], [0.0, 4.501, 3.384], [4.5, 0.0, 3.384], [4.5, 4.501, 3.384], [6.75, 9.002, 4.854], [6.75, 4.501, 4.854], [2.25, 0.0, 4.854], [2.25, 4.501, 4.854], [6.75, 6.751, 6.324], [6.75, 2.25, 6.324], [2.25, 6.751, 6.324], [2.25, 2.25, 6.324], [-0.026, 7.04, 8.094], [-0.025, 2.39, 7.994], [4.563, 6.236, 7.92], [4.522, 2.055, 8.255], [4.482, 8.532, 9.368], [9.008, 4.661, 9.555], [0.531, 0.249, 9.69], [4.683, 4.237, 10.166], [2.29, 5.196, 10.669], [7.144, 4.431, 11.636], [4.503, 7.572, 11.866], [1.357, 1.275, 11.928], [1.068, 4.031, 12.787], [7.054, 7.003, 12.913], [3.991, 1.071, 12.973], [6.787, 0.797, 13.672], [0.711, 6.766, 13.688], [3.783, 3.756, 13.702], [3.439, 6.485, 14.492], [0.497, 0.437, 14.591], [6.454, 3.513, 14.57], [6.18, 6.239, 15.433], [9.184, 3.192, 15.431], [3.217, 0.199, 15.474], [5.945, 8.952, 16.391], [8.94, 5.931, 16.334], [2.922, 2.959, 16.343], [8.666, 8.672, 17.233], [2.668, 5.693, 17.199], [5.67, 2.686, 17.212], [5.38, 5.404, 18.114], [8.399, 2.401, 18.104], [2.389, 8.395, 18.136], [8.113, 5.132, 18.995], [2.12, 2.133, 19.005], [5.117, 8.132, 19.008], [4.85, 1.863, 19.872], [7.857, 7.859, 19.863], [1.85, 4.867, 19.851], [7.579, 1.582, 20.768], [1.568, 7.585, 20.801], [4.561, 4.585, 20.782], [4.295, 7.317, 21.658], [7.294, 4.305, 21.593], [1.318, 1.317, 21.64]]}, "structure_relaxed_in_r2scan": {"lattice_angstrom": [[9.0, 0.0, 0.0], [0.0, 9.002, 0.0], [0.597, -0.964, 40.583]], "species": ["As", "As", "As", "Y", "Y", "Y", "As", "Se", "As", "Y", "Y", "Y", "Se", "Se", "Se", "Cd", "Cd", "Se", "Cd", "Cd", "Te", "Te", "Te", "Te", "Cd", "Cd", "Cd", "Cd", "Se", "Se", "Se", "Se", "Cd", "Cd", "Cd", "Cd", "Te", "Te", "Te", "Te", "Cd", "Cd", "Cd", "Cd", "Se", "Se", "Se", "Se", "Cd", "Cd", "Cd", "Cd", "Te", "Te", "Te", "Te", "Cd", "Cd", "Cd", "Cd", "Se", "Se", "Se", "Se", "Cd", "Cd", "Cd", "Cd", "Te", "Te", "Te", "Te", "Cd", "Cd", "Cd", "Cd", "Se", "Se", "Se", "Se", "Y", "Y", "Y", "Se", "As", "As", "Y", "Y", "Y", "As", "As", "As", "Y", "Y", "Y", "As", "As", "As", "Y", "Y", "Y", "As", "As", "As", "Y", "Y", "Y", "As", "As", "As", "Y", "Y", "Y"], "cartesian_positions_angstrom": [[6.465, 8.02, -18.043], [0.445, 5.046, -18.023], [3.475, 2.04, -17.997], [6.21, 1.74, -17.182], [3.167, 4.768, -17.168], [0.194, 7.788, -17.172], [-0.033, 1.535, -16.259], [5.892, 4.464, -16.236], [2.902, 7.475, -16.197], [5.619, 7.258, -15.536], [8.67, 4.23, -15.509], [2.744, 1.249, -15.324], [5.502, 0.84, -14.473], [8.191, 6.834, -14.453], [2.245, 4.012, -14.329], [8.202, 0.819, -13.775], [2.474, 6.635, -13.519], [1.675, 0.125, -12.979], [7.116, 6.651, -11.894], [2.16, 2.409, -11.656], [4.482, 6.77, -11.203], [8.495, 2.368, -10.973], [4.786, 2.384, -11.012], [0.53, 6.636, -10.696], [4.497, 0.125, -9.383], [8.986, 0.071, -9.317], [4.448, 4.537, -9.315], [8.89, 4.486, -9.075], [6.728, 8.985, -7.815], [6.632, 4.522, -7.713], [2.274, 0.024, -7.828], [2.254, 4.486, -7.756], [6.75, 6.751, -6.324], [6.75, 2.25, -6.324], [2.25, 6.751, -6.324], [2.25, 2.25, -6.324], [0.0, 6.751, -4.631], [0.0, 2.25, -4.631], [4.5, 6.751, -4.631], [4.5, 2.25, -4.631], [0.0, 0.0, -2.94], [0.0, 4.501, -2.94], [4.5, 0.0, -2.94], [4.5, 4.501, -2.94], [6.75, 9.002, -1.47], [6.75, 4.501, -1.47], [2.25, 0.0, -1.47], [2.25, 4.501, -1.47], [6.75, 6.751, 0.0], [6.75, 2.25, 0.0], [2.25, 6.751, 0.0], [2.25, 2.25, 0.0], [0.0, 6.751, 1.693], [0.0, 2.25, 1.693], [4.5, 6.751, 1.693], [4.5, 2.25, 1.693], [0.0, 0.0, 3.384], [0.0, 4.501, 3.384], [4.5, 0.0, 3.384], [4.5, 4.501, 3.384], [6.75, 9.002, 4.854], [6.75, 4.501, 4.854], [2.25, 0.0, 4.854], [2.25, 4.501, 4.854], [6.75, 6.751, 6.324], [6.75, 2.25, 6.324], [2.25, 6.751, 6.324], [2.25, 2.25, 6.324], [-0.035, 7.018, 8.05], [-0.022, 2.325, 7.978], [4.552, 6.208, 7.899], [4.518, 2.093, 8.26], [4.456, 8.531, 9.34], [8.999, 4.616, 9.54], [0.557, 0.182, 9.734], [4.625, 4.205, 10.383], [2.252, 5.274, 10.611], [7.159, 4.434, 11.612], [4.517, 7.566, 11.817], [1.37, 1.307, 11.914], [1.058, 4.061, 12.79], [7.052, 7.016, 12.926], [4.0, 1.056, 12.963], [6.783, 0.799, 13.676], [0.715, 6.778, 13.66], [3.796, 3.762, 13.633], [3.441, 6.48, 14.535], [0.494, 0.452, 14.603], [6.458, 3.508, 14.596], [6.184, 6.235, 15.423], [9.195, 3.205, 15.414], [3.216, 0.2, 15.456], [5.937, 8.95, 16.404], [8.942, 5.943, 16.334], [2.934, 2.962, 16.338], [8.667, 8.68, 17.224], [2.676, 5.693, 17.19], [5.675, 2.686, 17.208], [5.39, 5.409, 18.125], [8.405, 2.412, 18.108], [2.393, 8.408, 18.136], [8.128, 5.144, 18.985], [2.137, 2.146, 18.991], [5.123, 8.137, 19.016], [4.862, 1.87, 19.878], [7.865, 7.876, 19.866], [1.862, 4.881, 19.855], [7.595, 1.602, 20.779], [1.586, 7.597, 20.801], [4.58, 4.598, 20.793], [4.313, 7.335, 21.649], [7.318, 4.331, 21.596], [1.337, 1.34, 21.62]]}}], "notes_on_the_results": {"why_null": "Values of interface_energy_J_per_m2 and interface_energy_with_no_reservoir_J_per_m2 that aren't known to be sound are left out.", "notes": ["in cells 1 and 2 the two interfaces together are rich in the semiconductor's anions, as the search could choose among a face's endings and add atoms; a real contact with fewer to draw on could have another barrier", "at electron barriers under 0.14 eV the Fermi level is inside r²SCAN's own conduction band, whose electrons may hold the barrier up", "in 1 of its 2 cells the two crystals have mixed, so the interface isn't abrupt: the barrier there is that of the mixed layer found, and not of the contact's own crystal and face, and the interface energy includes the heat of that reaction, as far as this thin cell and short search let it go", "the search could add or remove atoms at the chemical potentials given, as if from a reservoir", "along (001) this ordered alloy is a stack of pure planes, and the search tried only three of each face's four endings, so which parent compound's layer meets the contact, and a surplus of up to a plane, may come from that limit or from only a slight preference"]}, "run_times": ["structure search with the learned potential PET-MAD, 2 runs (113 to 118 atoms): 504 to 519 s each on 16 vCPUs (AMD EPYC).", "r²SCAN relaxation in our DFT code, 2 runs (113 to 118 atoms): 166 to 395 s each on 16 vCPUs (Intel Xeon).", "r²SCAN single point in our DFT code (118 atoms): 462 s on 60 vCPUs (Intel Xeon).", "r²SCAN single point in our DFT code (113 atoms): 163 s on 60 vCPUs (Intel Xeon)."]}